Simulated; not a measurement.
{"formula": "Ag2BeSiSe4", "space_group": "I-4", "property": "Raman spectrum", "method": {"name": "harmonic modes at Γ, from force constants, Born charges and Raman tensors by perturbation theory in r²SCAN, with Placzek's formula for a powder's areas at 532 nm and 300 K, off resonance", "program": "The DFT code, with our own scripts for the modes, their symmetries and their areas", "known_error": "In our tests on 40 insulators, half of 110 measured Raman lines were met within 1.4%, and nine in ten within 7%; the line of largest area was the one that is measured strongest in 8 of 10 crystals (whose spectra we took from memory), and no efficiency was set against a measured one."}, "notes": ["Strongest means of largest area. Widths aren't calculated, and a narrow line may stand taller.", "Only a few kinds of bond are examined in naming a mode's motion, so it may also stretch others.", "Stability away from Γ wasn't calculated.", "The remaining notes are on the crystal's structure and ground state.", "r²SCAN puts Cu's and Ag's filled d levels too high, so such a compound's gap is typically 0.6 to 1.1 eV too narrow, and can close."], "caution": "Some of these results are doubtful; see the notes after them.", "structure": {"cell": {"a": 5.907, "c": 10.243}, "sites": [["Ag", "2a", 0, 0, 0], ["Ag", "2c", 0, 0.5, 0.25], ["Be", "2b", 0, 0, 0.5], ["Si", "2d", 0, 0.5, 0.75], ["Se", "8g", 0.1946, 0.2484, 0.6219]], "relaxed_in": "r²SCAN", "starting_structure": "a calculated one from the Alexandria database"}, "values": {"lines_allowed_by_symmetry": 15, "strongest_line_cm-1": 223, "strongest_line_percent_of_area": 42, "strongest_line_efficiency_1e-9_per_cm_per_sr": 2200, "total_efficiency_1e-9_per_cm_per_sr": 5100, "lines": [{"frequency_cm-1": 28, "symmetry": "E", "area_percent_of_strongest": null, "kinetic_energy_and_motion": "Ag 67%, Se 32%"}, {"frequency_cm-1": 55, "symmetry": "B", "area_percent_of_strongest": 2, "kinetic_energy_and_motion": "Ag 92%"}, {"frequency_cm-1": 68, "symmetry": "B", "area_percent_of_strongest": 19, "kinetic_energy_and_motion": "Ag 54%, Se 35%"}, {"frequency_cm-1": 101, "symmetry": "E", "area_percent_of_strongest": 13, "kinetic_energy_and_motion": "Ag 53%, Se 39%"}, {"frequency_cm-1": 151, "symmetry": "E", "area_percent_of_strongest": 5, "kinetic_energy_and_motion": "Se 71%, Ag 28%"}, {"frequency_cm-1": 155, "symmetry": "A", "area_percent_of_strongest": 2, "kinetic_energy_and_motion": "Se 100%"}, {"frequency_cm-1": 163, "symmetry": "B", "area_percent_of_strongest": 16, "kinetic_energy_and_motion": "Se 86%"}, {"frequency_cm-1": 169, "symmetry": "E", "area_percent_of_strongest": 45, "kinetic_energy_and_motion": "Se 78%"}, {"frequency_cm-1": 174, "symmetry": "A", "area_percent_of_strongest": 20, "kinetic_energy_and_motion": "Se 100%"}, {"frequency_cm-1": 182, "symmetry": "B", "area_percent_of_strongest": 10, "kinetic_energy_and_motion": "Se 90%"}, {"frequency_cm-1": 223, "symmetry": "A", "area_percent_of_strongest": 100, "kinetic_energy_and_motion": "Se 100%"}, {"frequency_cm-1": 376, "symmetry": "B", "area_percent_of_strongest": "<1", "kinetic_energy_and_motion": "Si 58%, Se 23%, Be 19%; stretches Si–Se"}, {"frequency_cm-1": 389, "symmetry": "E", "area_percent_of_strongest": 2, "kinetic_energy_and_motion": "Si 73%, Se 18%; stretches Si–Se"}, {"frequency_cm-1": 442, "symmetry": "B", "area_percent_of_strongest": 1, "kinetic_energy_and_motion": "Be 74%, Si 23%; stretches Be–Se"}, {"frequency_cm-1": 467, "symmetry": "E", "area_percent_of_strongest": "<1", "kinetic_energy_and_motion": "Be 85%; stretches Be–Se"}], "optical_modes_by_where_symmetry_allows_them": {"Raman": "3A", "Raman and infrared": "6B + 6E"}, "mean_electronic_permittivity": 6.87}, "ground_state": {"method": "r²SCAN", "program": "dft", "energy_above_hull_meV_per_atom": 17, "magnetic_order": "none"}, "notes_on_the_results": {"notes": ["Its lines under 50 cm⁻¹ aren't counted among the strongest, in the shares or in the efficiencies. They lie close to the laser's own line, and their areas go nearly as the inverse square of an unsure frequency. As calculated, and in percent of the strongest line above 50 cm⁻¹, the area is 9 at 28 cm⁻¹.", "In the vibration at 223 cm⁻¹, with the largest move of an atom taken as 0.1 Å, the first-order changes of length include +0.07 Å for Be–Se (2.24 Å long), −0.10 Å for Si–Se (2.29 Å long) and +0.01 to +0.03 Å for Ag–Se (2.65 to 2.67 Å long).", "With a least direct gap of only 1.89 eV in r²SCAN, the Raman strengths are rough, and in our test a gap of 1.2 eV gave ZnO the wrong strongest line. They grow fast as a gap narrows, so any error in the gap shows in them, and a laser of 2.33 eV that is near the real gap, or above it, gives other strengths, by resonance.", "Polar modes are given at their transverse frequencies, with only the Raman area that is scattered within about 15 cm⁻¹ of those. Their longitudinal and oblique waves scatter at other frequencies, up to 489 cm⁻¹, and are left out of the lines, the total and the shares."]}, "run_times": {"this_property": ["r²SCAN DFPT Γ-point phonons, permittivity and Born charges with their ground state (8 atoms, 5×5×5 k-mesh, further k-points of its own for the field's response): 58 s on 16 vCPUs (AMD EPYC).", "r²SCAN DFPT Raman tensors and χ⁽²⁾ with their ground state (8 atoms, 4×4×4 k-mesh, 7×7×7 k-mesh for the density and further k-points of its own for the field's response): 4.2 min on 16 vCPUs (AMD EPYC).", "Together these used 82 vCPU-minutes."]}}